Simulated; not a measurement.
{"formula": "K2PaUS6", "space_group": "P4/mmm", "property": "band gap", "method": {"name": "HSE06, without phonons or spin–orbit coupling", "program": "dft", "known_error": "We have no test on such magnets, and in our tests on four magnetic dioxides of actinides HSE06 missed the measured gap by 0.3 eV on average."}, "notes": ["Whether the gap is direct is judged in the zone of the magnetic cell, which is twice as large as the crystal's primitive cell and folds its bands.", "Spin–orbit coupling, which is left out, splits a partly filled f shell, and may change this gap markedly.", "The remaining notes are on the crystal's structure and ground state.", "Few compounds of Pa have been made, so a missing competing phase is likelier than usual.", "A partly filled 5f shell has several states in r²SCAN, and a calculation can end in one that is up to 0.1 eV per atom above the lowest, with another gap and another ranking of the magnetic orders.", "The ground state's moments on uranium are the spins alone, without the orbital moments that spin–orbit coupling brings. The real moments on uranium, and their order, may be quite different, or they may vanish.", "r²SCAN puts the filled 5f levels of uranium too high and the empty ones too low, so the real gap may be much wider than r²SCAN's.", "r²SCAN+rVV10 can choose the wrong magnetic order, or give one to a crystal that really has none."], "caution": "The crystal's structure or ground state is in some doubt; see the notes after the results.", "structure": {"cell": {"a": 7.35, "c": 5.196}, "sites": [["K", "2e", 0, 0.5, 0.5], ["Pa", "1a", 0, 0, 0], ["U", "1c", 0.5, 0.5, 0], ["S", "1b", 0, 0, 0.5], ["S", "1d", 0.5, 0.5, 0.5], ["S", "4j", 0.251, 0.251, 0]], "relaxed_in": "r²SCAN+rVV10", "starting_structure": "a calculated one from the Alexandria database"}, "values": {"band_gap_eV": 1.7, "gap_type": "direct", "least_direct_gap_eV": 1.7, "band_gap_with_spin_orbit_eV": null}, "ground_state": {"method": "r²SCAN+rVV10", "program": "dft", "energy_above_hull_meV_per_atom": 22, "band_gap_eV": 1.08, "band_gap_with_spin_orbit_eV": 0.86, "magnetic_order": "antiferromagnetic", "kind_of_order_is_decided_in_this_method": false}, "notes_on_the_results": {"notes": ["HSE06 with spin–orbit coupling isn't set up here for magnets. The change that the coupling makes in r²SCAN+rVV10 would leave a gap of 1.48 eV, but what it does to this partly filled shell there needn't hold in HSE06.", "The remaining notes are on the crystal's structure and ground state.", "The magnetic order is undecided, since the states that were compared may fill their orbitals differently.", "An earlier run with moments ended about 30 meV per atom below the ground state that is given, in a state of the electrons that the final runs didn't find again. So the crystal's energy is probably too high by about that, and the differences between its magnetic orders are in doubt."]}, "run_times": {"this_property": ["HSE06 single point with band energies (20 atoms, 18 k-points, bands at 7 k-points, spin-polarised): 9.3 min on 16 vCPUs (Intel Xeon).", "HSE06 single point with band energies (20 atoms, 18 k-points, bands at 7 k-points, spin-polarised): 13 min on 32 vCPUs (Intel Xeon).", "PBEsol+U single point, 2 runs (20 atoms, 4 k-points, spin-polarised): 2.0 to 2.4 min each on 4 vCPUs (Intel Xeon).", "PBEsol+U search for the lowest filling of the orbitals (20 atoms, 4 k-points, spin-polarised, light settings): 69 s on 4 vCPUs (Intel Xeon).", "Together these used 9.9 vCPU-hours."]}}